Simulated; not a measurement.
{"formula": "Sr2HfO4", "space_group": "I4/mmm", "property": "point defect", "of": {"defect": "Nb on Hf's site"}, "method": {"name": "HSE06 supercell at one k-point, with the atoms held where r²SCAN left them after a search in PBEsol, and corrected for its size", "program": "VASP 6.6.1, with our DFT code for the band gap and the permittivities, and pydefect 0.10.1 for the correction"}, "notes": ["Charges from +1 to −3 were calculated, in a supercell of 63 atoms whose images lie 10.8 Å apart. There, at one mean-value k-point, away from Γ, VASP relaxed 22 defect structures with PBEsol, and then, with r²SCAN, the best at each charge that the defect held. A relaxation stops, often at its first step in the second functional, once it is predicted to gain under 4 meV more in the first or 8 meV in the second, and that gain is counted. One that runs out of steps may have up to 50 meV left. The size correction (after Kumagai and Oba) uses a static permittivity of 16 to 92 by axis.", "Each charge's spin was chosen at a k-point that splits degenerate levels, and in PBEsol unless another came close there, so a higher one may be the true one. Only the nearest neighbours are listed, so longer bonds may be left out.", "The remaining notes are on the crystal's structure and ground state.", "The gap in r²SCAN is typically 20 to 30% too narrow, by our tests."], "caution": "Some of these results are doubtful; see the notes after them.", "structure": {"cell": {"a": 4.09, "c": 12.745}, "sites": [["Sr", "4e", 0, 0, 0.3526], ["Hf", "2a", 0, 0, 0], ["O", "4c", 0, 0.5, 0], ["O", "4e", 0, 0, 0.1643]], "relaxed_in": "r²SCAN", "starting_structure": "a calculated one from the Materials Project"}, "values": {"host_band_gap_eV": 5.27, "stable_charges": [1, 0, -1, -2], "transition_levels": [{"charges": "+1/0", "above_valence_band_eV": 3.84, "below_conduction_band_eV": 1.43}, {"charges": "0/-1", "above_valence_band_eV": 4.62, "below_conduction_band_eV": 0.65}, {"charges": "-1/-2", "above_valence_band_eV": 5.11, "below_conduction_band_eV": 0.16}]}, "ground_state": {"method": "r²SCAN", "program": "our DFT code", "energy_above_hull_meV_per_atom": 25, "magnetic_order": "none"}, "notes_on_the_results": {"notes": ["The perfect crystal gains by a distortion that a defect or a carrier set off in another calculation, so it is probably unstable at 0 K, and these numbers are for the undistorted form.", "VASP then ran HSE06 on four of the defect's structures and on the perfect cell, with the atoms held. Those are the states that were stable in r²SCAN or might become so, with any other spin that lay lowest in PBEsol but that neither of the two could hold, and the hybrid hasn't tested any other charge. The valence-band top is the perfect cell's highest level, moved by r²SCAN's step from its k-point to the true top, and the gap of 5.3 eV is HSE06's by our DFT code. These values leave out spin–orbit coupling, which hardly changes the ground state's gap.", "As the Fermi level rises through the gap, the defect's charge goes from +1 to 0, then −1, then −2. (+1/0) lies 3.84 eV above the valence-band top and 1.43 eV below the conduction-band bottom. (0/−1) lies 4.62 eV above the valence-band top and 0.65 eV below the conduction-band bottom. (−1/−2) lies 5.11 eV above the valence-band top and 0.16 eV below the conduction-band bottom.", "Counting from the valence-band top, the study from r²SCAN's energies, in the same gap, has (+1/0) at 3.96 eV; (0/−1) at 4.60 eV; (−1/−2) at 5.00 eV.", "At a charge of +1, it has 6 O at 2.00 Å, where Hf had 6 O at 2.05 to 2.09 Å. At a charge of 0, with one unpaired electron and 83% of the atoms' spin on one Nb, it has 6 O at 2.03 to 2.07 Å, where Hf had 6 O at 2.05 to 2.09 Å. At a charge of −1, with two unpaired electrons and 87% of the atoms' spin on one Nb, it has 6 O at 2.07 to 2.14 Å, where Hf had 6 O at 2.05 to 2.09 Å. At a charge of −2, with three unpaired electrons and 82% of the atoms' spin on one Nb, it has 6 O at 2.11 to 2.25 Å, where Hf had 6 O at 2.05 to 2.09 Å.", "Where Nb has a partly filled d or f shell, its levels are less sure, since its structures and spins come from semilocal functionals, and a hybrid too can misplace such a shell. That near the conduction-band bottom, and at so high a charge, (−1/−2) may not lie in the gap at all, given the error of the correction for the cell's size.", "HSE06 often makes so wide a gap too narrow, by a few tenths of an eV or, in the widest, by over 2 eV, so levels may lie further from one edge or both than is given, and one just inside the true gap may be missed.", "The remaining notes are on the crystal's structure and ground state.", "Another structure of this formula, one from the Materials Project in space group P4_2/ncm, lies 13 meV per atom below the crystal."], "on_the_method": {"known_error": "Twenty donors' levels were 0.13 eV from measured ones on average, but the eight deeper than 0.1 eV were 0.3 off and the worst 1.2."}}, "run_times": {"this_property": ["Our DFT code, r²SCAN single point (7 atoms, 100 k-points): 8 s on 4 vCPUs (AMD EPYC).", "Our DFT code, HSE06 single point with band energies (7 atoms, 75 k-points, bands at 3 k-points): 24 s on 16 vCPUs (AMD EPYC).", "Our DFT code, r²SCAN single point with band energies (7 atoms, 243 k-points, bands at 4 k-points): 8 s on 4 vCPUs (AMD EPYC).", "Our DFT code, r²SCAN DFPT Γ-point phonons, permittivity and Born charges with their ground state (7 atoms, 100 k-points, further k-points of its own for the field's response): 38 s on 4 vCPUs (AMD EPYC).", "pydefect, finite-size charge corrections, 27 runs: 2 to 3 s each on 4 vCPUs, summing to 71 s.", "Its runs, timed or not, include those on the perfect crystal, and the semilocal search for the defect's structures."]}}